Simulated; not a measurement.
{"series": "Wet etching by acetic acid, with 3 further water molecules: Si(OSiH₃)₂R–OSiH₃", "what_changes": "the group R on the centre", "about": "These values are gathered from the members' own records, and the series may have further members that aren't given here. A pair of members is compared in the methods that have both. The methods disagree on it if two put it in opposite orders, each by more than any stated margin, and it's otherwise too close to tell if one is within that margin. Signs are counted likewise. A percentage is null where the mean size is within the margin. Agreement between methods doesn't show that they're right.", "quantities": [{"quantity": "the free-energy barrier at 25 °C, in kJ/mol, as the largest rise from the separate reactants, their complex or an intermediate", "methods_and_checks": ["Each cluster is a free molecule, whose name gives the bond that breaks after a dash, or as atoms 1 and 2 of its SMILES, and one step's rate isn't a film's etch rate. The functionals' values are def2-TZVPD single points by PySCF 2.15.1, in SMD water unless another continuum is named, on B3LYP-D4's structures, which a learned potential proposed, and with B3LYP-D4's vibrations. Any CCSD(T) is Psi4 1.11's DLPNO, with MP2's correction to the basis limit and ωB97M-V's solvation. The separate reactants are the cluster alone, and the etchant with its waters, each at 1 mol/L but for water, which is pure. Every method's barrier is along the path whose top is the lowest found by ωB97M-V, though it may start from a minimum beside that path, and every method's highest free energy is on that same path, which needn't be the lowest by the other methods. These calculations missed their check against measurements. ωB97M-V's barriers are 13 kJ/mol (17%) off on average for molecules in water, and order 49 of 53 clearly different pairs rightly, but its differences are about as far off as the measured ones are large. Against films' etch rates it's 27 kJ/mol (30%) off for Si, Ge and their compounds, and 44 (54%) too low for metals' oxides. It orders only 24 of 35 clear pairs of films rightly, and wrongly makes nitride faster than silica in dilute HF, and Ge slower than Si in H₂O₂."], "members": [{"member": "Si(OSiH₃)₂(OH)–OSiH₃", "note": "Associative.", "ωB97M-V": 79.2, "PBE0-D3(BJ)": 81.4, "r²SCAN-D4": 78.2, "LC-ωPBE-D3(BJ)": 80.4, "ωB97M-V in C-PCM": 89.1}, {"member": "Si(OSiH₃)₂F–OSiH₃", "note": "Associative.", "ωB97M-V": 75.9, "PBE0-D3(BJ)": 85.0, "r²SCAN-D4": 79.0, "LC-ωPBE-D3(BJ)": 80.8, "ωB97M-V in C-PCM": 80.7}, {"member": "Si(OSiH₃)₂(CH₃)–OSiH₃", "note": "Direct.", "ωB97M-V": 95.0, "PBE0-D3(BJ)": 94.6, "r²SCAN-D4": 85.8, "LC-ωPBE-D3(BJ)": 93.8, "ωB97M-V in C-PCM": 107.6}], "agreement": {"margin": 4.0, "all methods": {"on_each_member's_sign": {"agree": 3, "disagree": 0}, "on_each_pair's_order": {"agree": 2, "disagree": 0, "too_close_to_tell": 1}}, "PBE0-D3(BJ) against ωB97M-V": {"on_each_member's_sign": {"agree": 3, "disagree": 0}, "on_each_pair's_order": {"agree": 2, "disagree": 0, "too_close_to_tell": 1}, "mean_difference": 3.63, "mean_absolute_difference_as_percent_of_the_mean_size": 4.7, "mean_absolute_difference_in_changes_between_members_as_percent_of_their_mean_size": 49.7}, "r²SCAN-D4 against ωB97M-V": {"on_each_member's_sign": {"agree": 3, "disagree": 0}, "on_each_pair's_order": {"agree": 2, "disagree": 0, "too_close_to_tell": 1}, "mean_difference": -2.37, "mean_absolute_difference_as_percent_of_the_mean_size": 5.3, "mean_absolute_difference_in_changes_between_members_as_percent_of_their_mean_size": 64.4}, "LC-ωPBE-D3(BJ) against ωB97M-V": {"on_each_member's_sign": {"agree": 3, "disagree": 0}, "on_each_pair's_order": {"agree": 2, "disagree": 0, "too_close_to_tell": 1}, "mean_difference": 1.63, "mean_absolute_difference_as_percent_of_the_mean_size": 2.9, "mean_absolute_difference_in_changes_between_members_as_percent_of_their_mean_size": 31.9}, "ωB97M-V in C-PCM against ωB97M-V": {"on_each_member's_sign": {"agree": 3, "disagree": 0}, "on_each_pair's_order": {"agree": 2, "disagree": 0, "too_close_to_tell": 1}, "mean_difference": 9.1, "mean_absolute_difference_as_percent_of_the_mean_size": 10.9, "mean_absolute_difference_in_changes_between_members_as_percent_of_their_mean_size": 40.8}}}, {"quantity": "the path's highest free energy above the separate reactants at 25 °C, in kJ/mol", "methods_and_checks": ["Each cluster is a free molecule, whose name gives the bond that breaks after a dash, or as atoms 1 and 2 of its SMILES, and one step's rate isn't a film's etch rate. The functionals' values are def2-TZVPD single points by PySCF 2.15.1, in SMD water unless another continuum is named, on B3LYP-D4's structures, which a learned potential proposed, and with B3LYP-D4's vibrations. Any CCSD(T) is Psi4 1.11's DLPNO, with MP2's correction to the basis limit and ωB97M-V's solvation. The separate reactants are the cluster alone, and the etchant with its waters, each at 1 mol/L but for water, which is pure. Every method's barrier is along the path whose top is the lowest found by ωB97M-V, though it may start from a minimum beside that path, and every method's highest free energy is on that same path, which needn't be the lowest by the other methods. These calculations missed their check against measurements. ωB97M-V's barriers are 13 kJ/mol (17%) off on average for molecules in water, and order 49 of 53 clearly different pairs rightly, but its differences are about as far off as the measured ones are large. Against films' etch rates it's 27 kJ/mol (30%) off for Si, Ge and their compounds, and 44 (54%) too low for metals' oxides. It orders only 24 of 35 clear pairs of films rightly, and wrongly makes nitride faster than silica in dilute HF, and Ge slower than Si in H₂O₂."], "members": [{"member": "Si(OSiH₃)₂(OH)–OSiH₃", "ωB97M-V": 79.2, "PBE0-D3(BJ)": 81.4, "r²SCAN-D4": 78.2, "LC-ωPBE-D3(BJ)": 80.4, "ωB97M-V in C-PCM": 89.1}, {"member": "Si(OSiH₃)₂F–OSiH₃", "ωB97M-V": 75.9, "PBE0-D3(BJ)": 85.0, "r²SCAN-D4": 79.0, "LC-ωPBE-D3(BJ)": 80.8, "ωB97M-V in C-PCM": 80.7}, {"member": "Si(OSiH₃)₂(CH₃)–OSiH₃", "ωB97M-V": 95.0, "PBE0-D3(BJ)": 94.6, "r²SCAN-D4": 85.8, "LC-ωPBE-D3(BJ)": 93.8, "ωB97M-V in C-PCM": 107.6}], "agreement": {"margin": 4.0, "all methods": {"on_each_member's_sign": {"agree": 3, "disagree": 0}, "on_each_pair's_order": {"agree": 2, "disagree": 0, "too_close_to_tell": 1}}, "PBE0-D3(BJ) against ωB97M-V": {"on_each_member's_sign": {"agree": 3, "disagree": 0}, "on_each_pair's_order": {"agree": 2, "disagree": 0, "too_close_to_tell": 1}, "mean_difference": 3.63, "mean_absolute_difference_as_percent_of_the_mean_size": 4.7, "mean_absolute_difference_in_changes_between_members_as_percent_of_their_mean_size": 49.7}, "r²SCAN-D4 against ωB97M-V": {"on_each_member's_sign": {"agree": 3, "disagree": 0}, "on_each_pair's_order": {"agree": 2, "disagree": 0, "too_close_to_tell": 1}, "mean_difference": -2.37, "mean_absolute_difference_as_percent_of_the_mean_size": 5.3, "mean_absolute_difference_in_changes_between_members_as_percent_of_their_mean_size": 64.4}, "LC-ωPBE-D3(BJ) against ωB97M-V": {"on_each_member's_sign": {"agree": 3, "disagree": 0}, "on_each_pair's_order": {"agree": 2, "disagree": 0, "too_close_to_tell": 1}, "mean_difference": 1.63, "mean_absolute_difference_as_percent_of_the_mean_size": 2.9, "mean_absolute_difference_in_changes_between_members_as_percent_of_their_mean_size": 31.9}, "ωB97M-V in C-PCM against ωB97M-V": {"on_each_member's_sign": {"agree": 3, "disagree": 0}, "on_each_pair's_order": {"agree": 2, "disagree": 0, "too_close_to_tell": 1}, "mean_difference": 9.1, "mean_absolute_difference_as_percent_of_the_mean_size": 10.9, "mean_absolute_difference_in_changes_between_members_as_percent_of_their_mean_size": 40.8}}}, {"quantity": "the free energy of the whole reaction with the neutral reagent, between separate molecules with no explicit water at 25 °C, in kJ/mol", "methods_and_checks": ["Each cluster is a free molecule, whose name gives the bond that breaks after a dash, or as atoms 1 and 2 of its SMILES, and one step's rate isn't a film's etch rate. The functionals' values are def2-TZVPD single points by PySCF 2.15.1, in SMD water unless another continuum is named, on B3LYP-D4's structures, which a learned potential proposed, and with B3LYP-D4's vibrations. Any CCSD(T) is Psi4 1.11's DLPNO, with MP2's correction to the basis limit and ωB97M-V's solvation. The separate reactants are the cluster alone, and the etchant with its waters, each at 1 mol/L but for water, which is pure.", "Against eight measured equilibria, ωB97M-V's net reactions are 28 kJ/mol (109%) too favourable for the four in which HF replaces a borate's OH, and 6 (47%) off on average for the rest."], "members": [{"member": "Si(OSiH₃)₂(OH)–OSiH₃", "ωB97M-V": 25.7, "PBE0-D3(BJ)": 29.9, "r²SCAN-D4": 27.0, "LC-ωPBE-D3(BJ)": 29.6, "CCSD(T)": 27.7, "ωB97M-V in C-PCM": 26.9}, {"member": "Si(OSiH₃)₂F–OSiH₃", "ωB97M-V": 29.3, "PBE0-D3(BJ)": 32.9, "r²SCAN-D4": 30.5, "LC-ωPBE-D3(BJ)": 32.9, "CCSD(T)": 31.2, "ωB97M-V in C-PCM": 30.9}, {"member": "Si(OSiH₃)₂(CH₃)–OSiH₃", "ωB97M-V": 23.1, "PBE0-D3(BJ)": 27.9, "r²SCAN-D4": 25.2, "LC-ωPBE-D3(BJ)": 27.4, "CCSD(T)": 24.8, "ωB97M-V in C-PCM": 25.1}], "agreement": {"margin": 4.0, "all methods": {"on_each_member's_sign": {"agree": 3, "disagree": 0}, "on_each_pair's_order": {"agree": 1, "disagree": 0, "too_close_to_tell": 2}}, "PBE0-D3(BJ) against ωB97M-V": {"on_each_member's_sign": {"agree": 3, "disagree": 0}, "on_each_pair's_order": {"agree": 1, "disagree": 0, "too_close_to_tell": 2}, "mean_difference": 4.2, "mean_absolute_difference_as_percent_of_the_mean_size": 16.1, "mean_absolute_difference_in_changes_between_members_as_percent_of_their_mean_size": 19.4}, "r²SCAN-D4 against ωB97M-V": {"on_each_member's_sign": {"agree": 3, "disagree": 0}, "on_each_pair's_order": {"agree": 1, "disagree": 0, "too_close_to_tell": 2}, "mean_difference": 1.53, "mean_absolute_difference_as_percent_of_the_mean_size": 5.9, "mean_absolute_difference_in_changes_between_members_as_percent_of_their_mean_size": 14.5}, "LC-ωPBE-D3(BJ) against ωB97M-V": {"on_each_member's_sign": {"agree": 3, "disagree": 0}, "on_each_pair's_order": {"agree": 1, "disagree": 0, "too_close_to_tell": 2}, "mean_difference": 3.93, "mean_absolute_difference_as_percent_of_the_mean_size": 15.1, "mean_absolute_difference_in_changes_between_members_as_percent_of_their_mean_size": 11.3}, "CCSD(T) against ωB97M-V": {"on_each_member's_sign": {"agree": 3, "disagree": 0}, "on_each_pair's_order": {"agree": 1, "disagree": 0, "too_close_to_tell": 2}, "mean_difference": 1.87, "mean_absolute_difference_as_percent_of_the_mean_size": 7.2, "mean_absolute_difference_in_changes_between_members_as_percent_of_their_mean_size": 4.8}, "ωB97M-V in C-PCM against ωB97M-V": {"on_each_member's_sign": {"agree": 3, "disagree": 0}, "on_each_pair's_order": {"agree": 1, "disagree": 0, "too_close_to_tell": 2}, "mean_difference": 1.6, "mean_absolute_difference_as_percent_of_the_mean_size": 6.1, "mean_absolute_difference_in_changes_between_members_as_percent_of_their_mean_size": 12.9}}}]}